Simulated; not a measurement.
{"formula": "Sr3Rh4As4", "space_group": "I-43m", "property": "Bader charges", "method": {"name": "r²SCAN, with Bader's analysis of the density", "program": "our DFT code", "known_error": "In our tests on over 100 crystals, our DFT code's and VASP's mean charges of an element differed by 0.01 e in the median, and by about 0.3 e at most, in perchlorates, where our DFT code's match a calculation with all the electrons."}, "notes": ["A Bader charge is not an oxidation state: in a salt it's usually smaller, and in an alloy it also counts how the atoms share the space.", "Our own script averages the atoms' charges, and gives any maximum of the density on a bond between two like atoms of a non-metal or metalloid to those atoms.", "Electrons between the atoms, as in an electride, count as an atom's unless the density has a maximum there."], "structure": {"cell": {"a": 7.72}, "sites": [["Sr", "6b", 0, 0.5, 0.5], ["Rh", "8c", 0.142, 0.142, 0.142], ["As", "8c", 0.3193, 0.3193, 0.3193]], "relaxed_in": "r²SCAN", "starting_structure": "a calculated one from the Alexandria database"}, "values": {"mean_charges_e": {"Sr": 1.38, "Rh": -0.49, "As": -0.54}, "mean_basin_volumes_Å3": {"Sr": 18.9, "Rh": 20.4, "As": 22.9}}, "ground_state": {"method": "r²SCAN", "program": "our DFT code", "energy_above_hull_meV_per_atom": 80, "magnetic_order": "none"}, "run_times": {"this_property": ["Our DFT code, r²SCAN single point with Bader charges (11 atoms, 8×8×8 k-mesh): 38 s on 4 vCPUs (Intel Xeon)."]}}